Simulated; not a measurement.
{"formula": "Mg2Si2AsP3", "space_group": "C2", "property": "orbital make-up of the electronic states", "method": {"name": "r²SCAN, with Löwdin's projections of the states", "program": "our DFT code", "known_error": "In our tests on 61 crystals, our DFT code and VASP agreed within 0.05 eV on a centre and 1 point on a share nine times in ten, but another choice of orbitals often changes a share by 10 to 60% of itself, and typically moves a centre by 0.1 eV, or by 0.3 for an early metal's d and 0.7 for a metal's p."}, "notes": ["Our DFT code projects the states on free atoms' orbitals, made orthogonal by Löwdin's method, and our own script averages over energy, so counts and shares are approximate.", "A shell's centre is the mean energy of the middle 80% of its filled states, over all its element's atoms, and its marks are the means around their 10% and 90% points. Its count includes its share of the bonds, so a formally empty shell has one too.", "Energies are from the valence-band top, and states are counted down to −17 eV. A shell may have gaps between its marks, so its centre is a mean and needn't be a level. Weight in a distant band can pull a mark far out, and the centre too.", "The shares of the highest filled and the lowest empty state are means over any states that are degenerate with them. Those within 0.3 eV can differ, since a flatter band nearby can outweigh that state.", "The remaining notes are on the crystal's structure and ground state.", "The gap in r²SCAN is typically 20 to 30% too narrow, by our tests."], "caution": "Some of these results are doubtful; see the notes after them.", "structure": {"cell": {"a": 11.772, "b": 5.751, "c": 5.789, "beta": 118.86}, "sites": [["Mg", "4c", 0.129, 0, 0.8723], ["Si", "4c", 0.127, 0.512, 0.3821], ["As", "2a", 0, 0.2939, 0], ["P", "2b", 0, 0.7171, 0.5], ["P", "4c", 0.2502, 0.2594, 0.7063]], "relaxed_in": "r²SCAN", "starting_structure": "a calculated one from the Open Quantum Materials Database"}, "values": {"filled_shells": {"Si 3p": {"electrons_per_atom": 2.4, "centre_eV": null, "lower_mark_eV": null, "upper_mark_eV": -1.8}, "As 4s": {"electrons_per_atom": 1.6, "centre_eV": -10.3, "lower_mark_eV": -12.2, "upper_mark_eV": -4.9}, "As 4p": {"electrons_per_atom": 4.2, "centre_eV": -2.1, "lower_mark_eV": -5.3, "upper_mark_eV": -0.4}, "P 3p": {"electrons_per_atom": 4.2, "centre_eV": -2.43, "lower_mark_eV": -5.7, "upper_mark_eV": -0.5}}, "shares_within_0.3_eV_of_the_valence_band_top_percent": {"P 3p": 62, "As 4p": 30, "Si 3p": 2, "the rest": 5}, "shares_within_0.3_eV_of_the_conduction_band_bottom_percent": {"Si 3p": 40, "P 3p": 8, "As 4p": 4, "As 4s": 2, "the rest": 46}, "shares_of_the_highest_filled_state_percent": {"P 3p": 68, "As 4p": 25, "Si 3p": 2, "the rest": 4}, "shares_of_the_lowest_empty_state_percent": {"Si 3p": 42, "P 3p": 7, "As 4p": 3, "As 4s": 2, "the rest": 46}}, "ground_state": {"method": "r²SCAN", "program": "our DFT code", "energy_above_hull_meV_per_atom": 3, "magnetic_order": "none"}, "notes_on_the_results": {"notes": ["Part of Si 3p lies far down, among the s bands, which pull its lower mark down to −10.5 eV, and can pull its centre too, which comes out at −5.12 eV, so neither is given as a value.", "The rest of the states lies in shells that aren't named, such as most elements' outer s, or in no orbital, as between the atoms. At the conduction-band bottom it is so large that the named shells are a poor description. Most metals' empty p shells aren't projected on, so their neighbours' counts and shares take in part of that weight."]}, "run_times": {"this_property": ["Our DFT code, r²SCAN single point with density of states (8 atoms, 5×5×5 k-mesh, 11×11×11 k-mesh for the density of states): 22 s on 16 vCPUs (AMD EPYC)."]}}